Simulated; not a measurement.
{"formula": "GeSi", "space_group": "C2/m", "property": "spin–orbit splittings at the band edges", "method": {"name": "r²SCAN with spin–orbit coupling", "program": "dft", "known_error": "In our tests on 11 semiconductors with no atom heavier than tellurium, r²SCAN's split-off energies were typically 5% under the measured ones (in Carrier and Wei, arXiv:cond-mat/0403409), while its gaps are usually too narrow, and its spin splittings have had only one test against measurement (Sakano et al., arXiv:1205.3005)."}, "notes": ["The bands, and so the gap, were made self-consistent with spin–orbit coupling, with no atom moved.", "The crystal has an inversion, which with time reversal keeps every level twofold, so no band's spins are split.", "Coordinates of k are in the reciprocal axes of the conventional cell."], "caution": "The crystal's structure or ground state is in some doubt; see the notes after the results.", "structure": {"cell": {"a": 17.648, "b": 3.922, "c": 7.619, "beta": 90.57}, "sites": [["Ge", "4i", 0.0579, 0, 0.4107], ["Ge", "4i", 0.2999, 0, 0.254], ["Ge", "4i", 0.3698, 0, 0.9812], ["Si", "4i", 0.0565, 0, 0.083], ["Si", "4i", 0.2781, 0, 0.7481], ["Si", "4i", 0.3677, 0, 0.5248]], "relaxed_in": "r²SCAN", "starting_structure": "a calculated one from the Open Quantum Materials Database"}, "values": {"r²SCAN_gap_without_the_coupling_eV": 1.02, "r²SCAN_gap_with_the_coupling_eV": 1.01, "valence_top_at": "Γ", "conduction_bottom_at": "near k = (0, 0.47, 0)", "valence_spin_splitting_meV": 0, "valence_spin_splitting_coefficient_α_eV_Å": 0, "conduction_spin_splitting_meV": 0, "conduction_spin_splitting_coefficient_α_eV_Å": 0}, "measured": ["Measured on Si0.5Ge0.5 (alloy, amorphous): optical gap 1.45 eV (film, hydrogenated a-Si,Ge:H, about 50 at.% Ge, glow discharge, Tauc plot).", "Measured on Si0.5Ge0.5 (alloy, amorphous): optical gap 1.43 eV (film, hydrogenated a-Si,Ge:H, about 50 at.% Ge, magnetron sputtered, Tauc plot)."], "ground_state": {"method": "r²SCAN", "program": "dft", "energy_above_hull_meV_per_atom": 58, "magnetic_order": "none"}, "notes_on_the_results": {"notes": ["Without the coupling, neither edge is a threefold level that lies clear of the other bands, so no split-off energy is given.", "The remaining notes are on the crystal's structure and ground state.", "Another structure of this formula, one from the Materials Project in space group P2_1, lies 50 meV per atom below the crystal.", "At its size, the gap in r²SCAN is typically 20 to 40% too narrow, by our tests, and can be under half the real one."]}, "run_times": {"this_property": ["r²SCAN+SOC single point with band energies (12 atoms, 36 k-points, with a search for the band edges over many further k-points): 10 s on 16 vCPUs (AMD EPYC)."]}}